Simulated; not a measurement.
{"formula": "C7H7CuINO", "space_group": "P2_12_12_1", "property": "effective masses", "method": {"name": "r²SCAN+rVV10 without spin–orbit coupling or phonons, as the bare bands' conductivity masses, averaged over each edge's carriers at 300 K", "program": "The DFT code and BoltzTraP2 26.3.1"}, "notes": ["A carrier's mass is the harmonic mean over directions.", "The distance to the next band is the least at one k-point, among the states within 0.1 eV of the edge.", "A density-of-states mass gives the effective density of states at 300 K, and can lie under the conductivity mass where a band isn't parabolic.", "Spin–orbit coupling on its heavy atoms can change the masses markedly.", "Values are capped at 50 mₑ. A heavier mass is only rough, and the interpolation's noise can make it far too light.", "The remaining notes are on the crystal's structure and ground state.", "r²SCAN binds monovalent Cu in halides too weakly against divalent Cu and the metal, by 0.3 to 0.5 eV for each Cu atom in our tests against measurement. So it makes the real CuCl, CuBr and CuI unstable, and halides with less Cu too stable.", "r²SCAN+rVV10 puts Cu's and Ag's filled d levels too high, so such a compound's gap is typically 0.6 to 1.1 eV too narrow, and can close."], "caution": "Some of these results are doubtful; see the notes after them.", "structure": {"cell": {"a": 3.95, "b": 8.152, "c": 25.823}, "sites": [["N", "4a", -0.0277, 0.069, 0.0928], ["H", "4a", 0.1634, 0.1697, 0.3841], ["H", "4a", 0.1704, 0.0173, 0.3017], ["H", "4a", 0.2707, 0.3862, 0.4484], ["H", "4a", 0.1488, -0.032, 0.7088], ["H", "4a", 0.1873, 0.4943, 0.1587], ["H", "4a", 0.2781, 0.7669, 0.6402], ["H", "4a", 0.2826, 0.5493, 0.7264], ["Cu", "4a", -0.0688, 0.2333, 0.0354], ["C", "4a", 0.1356, 0.4138, 0.4129], ["C", "4a", -0.074, 0.7929, 0.1236], ["C", "4a", 0.1049, 0.5312, 0.1975], ["C", "4a", 0.106, 0.832, 0.1684], ["C", "4a", 0.2912, 0.0058, 0.675], ["C", "4a", 0.1373, 0.1073, 0.1368], ["C", "4a", 0.2057, 0.7054, 0.2073], ["O", "4a", 0.1237, 0.2554, 0.7448], ["I", "4a", -0.0608, 0.055, 0.9511]], "relaxed_in": "r²SCAN+rVV10", "starting_structure": "a measured one from the Crystallography Open Database"}, "values": {"electron_mass_mₑ": 11, "electron_masses_by_direction_mₑ": {"along a": 5.5, "along b": 13, "along c": 34}, "electron_density_of_states_mass_mₑ": 6.9, "effective_density_of_conduction_states_at_300_K_per_cm3": 4.5e+20, "conduction_bottom_at": "Γ", "distance_to_the_next_conduction_band_eV": 0.0, "hole_mass_mₑ": 1.2, "hole_masses_by_direction_mₑ": {"along a": 0.41, "along b": 40, "along c": "over 50"}, "hole_density_of_states_mass_mₑ": 3.6, "effective_density_of_valence_states_at_300_K_per_cm3": 1.7e+20, "valence_top_at": "Γ", "distance_to_the_next_valence_band_eV": 0.0}, "ground_state": {"method": "r²SCAN+rVV10", "program": "dft", "energy_above_hull_meV_per_atom": 218, "magnetic_order": "none"}, "notes_on_the_results": {"notes": ["Holes, whose edge lies at Γ: 0.41 mₑ along a, 40.5 along b and 34000 along c, with a harmonic mean of 1.21. Their density-of-states mass, with all bands and valleys, is 3.65 mₑ. Two bands meet at the edge, to within 5 meV.", "The gap of these bands, 0.66 eV, is well under HSE06's with spin–orbit coupling, 1.43, so their edges may be other states than the real ones, or have other shapes.", "The remaining notes are on the crystal's structure and ground state.", "The crystal's relaxation moved far from the starting structure.", "Its volume ends 8% smaller than in the measured structure from which it began. The calculation leaves out thermal and zero-point expansion."], "on_the_method": {"known_error": "We have no test on bands as narrow as its electrons', whose masses depend strongly on the functional, and whose real carriers often hop as small polarons."}}, "run_times": {"this_property": ["r²SCAN+rVV10 single point with band energies, 7 runs (72 atoms, 28 k-points): from 17 s (bands at 1 k-point) to 3.7 min (bands at 251 k-points) on 16 vCPUs (AMD EPYC), summing to 12 min.", "BoltzTraP2, band interpolation and Boltzmann transport (72 atoms, 8 bands, 445 irreducible k-points): 7 s on 4 vCPUs (AMD EPYC).", "Together these used 3.3 vCPU-hours."]}}